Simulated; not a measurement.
{"formula": "Tl4Y3NpS8", "space_group": "R-3m", "property": "altermagnetism and spin splitting", "method": {"name": "r²SCAN+rVV10", "program": "dft", "known_error": "Its classing of a given order agreed with a second analysis for all 137 antiferromagnets in our tests, so it is as sure as the calculated order and structure."}, "notes": ["These values belong to the calculated collinear order, which may well not be the real one, and another order would have others.", "The values leave out spin–orbit coupling.", "The remaining notes are on the crystal's structure and ground state.", "A partly filled 5f shell has several states in r²SCAN, and a calculation can end in one that is up to 0.1 eV per atom above the lowest, with another gap and another ranking of the magnetic orders.", "The moments on neptunium are the spins alone, without the orbital moment, which opposes the spin and is usually as large or larger. The real moments on neptunium, and their order, may be quite different, or they may vanish.", "r²SCAN puts the filled 5f levels of neptunium too high and the empty ones too low, so the real gap may be much wider than r²SCAN's.", "With spin–orbit coupling a gap in r²SCAN+rVV10 is usually too narrow, so it needn't be nearer the real one than the gap without.", "r²SCAN+rVV10 can choose the wrong magnetic order, or give one to a crystal that really has none."], "caution": "The crystal's structure or ground state is in some doubt; see the notes after the results.", "values": {"is_altermagnet": false, "largest_spin_moment_within_a_sphere_μB": 3.58}, "structure": {"cell": {"a": 8.053, "c": 22.311}, "sites": [["Tl", "3a", 0, 0, 0], ["Tl", "9e", 0.5, 0, 0], ["Y", "9d", 0.5, 0, 0.5], ["Np", "3b", 0, 0, 0.5], ["S", "6c", 0, 0, 0.2332], ["S", "18h", 0.164, 0.836, 0.0996]], "relaxed_in": "r²SCAN+rVV10", "starting_structure": "a calculated one from the Alexandria database"}, "ground_state": {"method": "r²SCAN+rVV10", "program": "dft", "energy_above_hull_meV_per_atom": 4, "magnetic_order": "antiferromagnetic"}, "notes_on_the_results": {"notes": ["In the calculated order, spins are opposed in 2/3 of the Np–Np pairs at 8.05 Å and in 1/3 at 8.77 Å. The real crystal's pattern can be another.", "It isn't an altermagnet, since a translation takes one spin's atoms to the other's, which makes the two spins' bands the same at every k-point. None of the orders that were searched is one.", "The remaining notes are on the crystal's structure and ground state.", "The ground state's band edges weren't searched for again with spin–orbit coupling, so its gap with that may be too wide."]}}